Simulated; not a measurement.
{"formula": "Mg8CuAu2", "space_group": "Immm", "property": "Mössbauer parameters", "of": {"nucleus": "197Au"}, "method": {"name": "r²SCAN", "program": "dft", "known_error": "Those of linear gold(I) were 11 to 38% too small, and those of square-planar gold(III) up to 1.9 mm/s off, most of all where the measured one is near zero."}, "notes": ["Spin–orbit coupling is left out, which can move the gradients at and beside Au. In our tests it moved some heavy elements' by next to nothing, and Bi's in Bi₂Se₃ by over half.", "The line was fitted to shifts from −1.47 to +2.45 mm/s, so one outside that range may be further off."], "values": {"sites": {"Au": {"isomer_shift_mm_per_s": null, "quadrupole_splitting_mm_per_s": -0.3, "Vzz_1e21_V_per_m2": -2.82, "asymmetry": 0.15, "Vzz_axis": "along a"}}}, "structure": {"cell": {"a": 4.495, "b": 7.531, "c": 12.42}, "sites": [["Mg", "4g", 0, 0.3095, 0], ["Mg", "4i", 0, 0, 0.1414], ["Mg", "8l", 0, 0.2208, 0.3422], ["Cu", "2b", 0, 0.5, 0.5], ["Au", "4j", 0.5, 0, 0.3076]], "relaxed_in": "r²SCAN", "starting_structure": "a calculated one from the Alexandria database"}, "ground_state": {"method": "r²SCAN", "program": "dft", "energy_above_hull_meV_per_atom": 64, "magnetic_order": "none"}, "notes_on_the_results": {"notes": ["The parameters are for atoms at rest. Velocities are for the γ ray of 77.3 keV. The splitting has the sign of eQVzz, for the ground level's tabulated quadrupole moment Q of +547 mb (Stone, IAEA, INDC(NDS)-0833, 2021).", "At Au the isomer shift comes out as +5.11 mm/s.", "At Au, a coarser mesh of k-points changes the quadrupole splitting by 0.02 mm/s.", "By Löwdin's projections in the DFT code, Au's d orbitals hold 9.82 electrons, and dxy + dx²−y² − (dxz + dyz)/2 − dz² is 0.00, with z along the axis of Vzz. These counts move charge from anions to cations, so they compare only between sites with like neighbours, and to about 0.03 electron. A positive imbalance makes Vzz more positive, but uneven p orbitals, which aren't counted, often outweigh it.", "The isomer shift is against a source in Pt, from the density at the nucleus by a straight line that is fitted to the measured shifts of 12 sites. It misses those by nearly a fifth of their range, so the shift isn't given as a value."]}, "run_times": {"this_property": ["r²SCAN single point with electric field gradients (11 atoms, 960 k-points): 94 s on 4 vCPUs (Intel Xeon).", "r²SCAN single point with electric field gradients on a coarser k-mesh as a check (11 atoms, 480 k-points): 30 s on 4 vCPUs (Intel Xeon).", "r²SCAN single point (11 atoms, 480 k-points): 14 s on 16 vCPUs (AMD EPYC).", "Together these used 12 vCPU-minutes."]}}